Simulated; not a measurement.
{"property": "hyperfine couplings of a paramagnetic defect, as ESR and ENDOR would see them", "host": "4H-SiC", "formula": "SiC", "defect": "B on a site of C", "symbol": "B_C", "charge": 0, "spin_S": "1/2", "lies_on": "the quasi-cubic site of C", "method": "Every coupling is calculated by DFT, and not measured, in the plane-wave PAW program VASP 6.6.1 (a patched build), with the tensors as in Szász, Hornos, Marsman and Gali (Phys. Rev. B 88, 075202). Each is under its method's name: the screened hybrid HSE06; DD-PBE0, an unscreened hybrid with a share of 1/ε∞ = 0.151 of exact exchange (with ε∞ from r²SCAN in our DFT code); the meta-GGA r²SCAN; or the GGA PBEsol. With less exact exchange a trapped carrier tends to spread further. The cell has 160 sites, on r²SCAN's lattice from our DFT code, with the Γ point alone, a cutoff of 400 eV and the PAW files B, C and Si_GW. The starting structure and the spin came from an earlier search over sites, shapes and spins, in r²SCAN and HSE06 in our DFT code. HSE06 relaxed it at that spin, aiming at forces under 0.05 eV/Å. Each method was then made self-consistent at that one structure and spin, from HSE06's orbitals. To show the one k-point's error, which is probably smaller in the hybrids, PBEsol was also run on a 2×2×2 Monkhorst–Pack mesh. The contact term includes VASP's perturbative term for the core's polarisation at B and C, which VASP finds with a GGA's potential in every method. It leaves out the frozen core's polarisation at Si. The calculation is scalar-relativistic, with no spin–orbit coupling, and so has no g shift and no orbital term. It has no vibrations either. Nuclear spins, moments and abundances are from EasySpin's table, after Stone (IAEA INDC(NDS)-0658 and 0650).", "lab_check": "For nuclei other than transition-metal guests' own, the method passed its check against 73 measured couplings of 45 centres: HSE06's median error in a coupling's size was 7%, with 65 within 30%. DD-PBE0's was 7%, r²SCAN's 10% and PBEsol's 19%. HSE06's median error in 16 measured quadrupole couplings' sizes was 8%, and 58 of 71 centres had the point group of their source's model. Signs weren't checked, and many of the measured values were read from abstracts or from others' tables. Another 8 measured centres have no finished calculation.", "known_error": "In tests in HSE06 on a few centres, the largest coupling of the atom with the most spin changed by up to 7% in a cell twice as large (5 centres, in SiC, AlN, Si₃N₄ and HfO₂), by up to 3% with a higher cutoff and finer grids (9 centres), and by under 1% when relaxed further (10). In the first two of those tests, weaker couplings changed by up to 11% and 6%. All of those were at the Γ point. For five more centres in smaller cells of InGaZnO₄, In₂O₃ and ZnO, three of them at a mean-value point, the higher cutoff and finer grids changed none by over 4%. In narrower gaps the spin reaches further, and the errors are larger: for Se⁺ in Si, in PBEsol, 512 sites on a mesh changed the nearest Si's coupling by about 20%, and a weaker one by over a factor of two. Each PAW file was tested on a few small radicals or free ions, against all-electron X2C in PySCF in the same functional, with the coupling's operator by our own code. Each isotope below has VASP's error in a for the worst test with s-like spin, and for the worst with pure p or d spin, whose a comes from polarisation alone, where there was such a test. Those errors are percentages of the all-electron HSE06 value, and a positive one lies on the side away from zero. With p or d spin, much of r²SCAN's and PBEsol's difference from HSE06 in a is this error in the core's treatment, so b and the atoms' spins compare the functionals more fairly. The field gradients weren't tested in that way. Quadrupole couplings of B, Zn, Ga, Ge and In may be somewhat off. Searching 61 defects again, with three times the random moves, found a lower state at 7 of their 183 stable charges (4%).", "definitions": "Couplings are for H = S·A·I, with the state's whole spin S, and include the sign of the isotope's magnetic moment. The isotropic part a is the contact term. The axial part b is half of the dipolar principal value of largest size, so an axial tensor has a + 2b along its axis and a − b across it. At g = 2, 28.0 MHz splits a line by 1 mT. Vzz is the electric field gradient's principal value of largest size, and η is |Vxx − Vyy|/|Vzz|. In the methods other than HSE06, b and Vzz are from the principal values whose axes lie nearest to HSE06's. An atom's spin is the net spin, in electrons, of all the space that is nearer to it than to any other atom, so a vacancy's is shared among its neighbours. The parts by angular momentum are those within its PAW sphere, which misses much of a diffuse orbital and can take in some of a neighbour's. Places are in Å from the defect's middle. They and the axes are in the Cartesian frame of the primitive cell below. A small v is a vacancy.", "structure_in_HSE06": {"in_words": "One B lies on a 4-fold site of C, with 4 Si at 1.92 to 1.99 Å.", "atoms_as_element_x_y_z_spin": ["B 0.00 0.00 0.00 0.33", "Si -1.57 -0.88 0.68 0.00", "Si 0.03 0.03 -1.93 0.00", "Si 1.64 -0.84 0.70 0.07", "Si 0.07 1.86 0.71 0.09"]}, "spin_on_all_atoms_by_element": {"HSE06": {"B": 0.33, "C": 0.47, "Si": 0.2}, "DD-PBE0": {"B": 0.3, "C": 0.5, "Si": 0.2}, "r²SCAN": {"B": 0.29, "C": 0.53, "Si": 0.17}, "PBEsol": {"B": 0.24, "C": 0.57, "Si": 0.19}, "PBEsol on the mesh": {"B": 0.25, "C": 0.54, "Si": 0.21}}, "isotopes": {"¹¹B": {"I": "3/2", "γ/2π_MHz/T": 13.663, "Q_barn": 0.04059, "natural_abundance_percent": 80.1, "tests_on_radicals": {"with s-like spin": {"all_electron_a_in_HSE06_MHz": 375, "VASP's_error_percent": {"HSE06": 1, "r²SCAN": 2, "PBEsol": 4}}, "with pure p spin": {"all_electron_a_in_HSE06_MHz": -22.0, "VASP's_error_percent": {"HSE06": 99, "r²SCAN": -81, "PBEsol": 5}}, "VASP's_error_in_b_in_HSE06_percent": 2}}, "²⁹Si": {"I": "1/2", "γ/2π_MHz/T": -8.465, "natural_abundance_percent": 4.6832, "tests_on_radicals": {"with s-like spin": {"all_electron_a_in_HSE06_MHz": -416, "VASP's_error_percent": {"HSE06": 1, "r²SCAN": -5, "PBEsol": 2}}, "with pure p spin": {"all_electron_a_in_HSE06_MHz": -145, "VASP's_error_percent": {"HSE06": 3, "r²SCAN": -15, "PBEsol": 8}}, "VASP's_error_in_b_in_HSE06_percent": -1}}, "¹³C": {"I": "1/2", "γ/2π_MHz/T": 10.708, "natural_abundance_percent": 1.07, "tests_on_radicals": {"with s-like spin": {"all_electron_a_in_HSE06_MHz": 288, "VASP's_error_percent": {"HSE06": 1, "r²SCAN": 9, "PBEsol": 5}}, "with pure p spin": {"all_electron_a_in_HSE06_MHz": 83.2, "VASP's_error_percent": {"HSE06": 5, "r²SCAN": 40, "PBEsol": 19}}, "VASP's_error_in_b_in_HSE06_percent": 3}}}, "about_the_shells": "No symmetry was imposed on the runs. The approximate point group has those of the crystal's operations that keep the nearby atoms within 0.07 Å (0.2 Å in a flexible network, if its bonds match), and the main spins and their couplings within 15%, in HSE06 or on a mesh if one was run. Spins and tensors are averaged over it, since the supercell and its k-point often have less symmetry than the defect. Where they split like nuclei by more than that, the group found is too low. A shell is the nuclei of one element that lie about as far from the defect's middle and whose principal values match within about 5% of the largest, by symmetry or by chance. Its values are their mean, and its place, neighbours and axis are those of one of them. Only the defect's own atoms, those with the most spin and the most strongly coupled are given, and none that lies nearly as close to the defect's image in the next cell. The values are for one frozen structure, whose spin can be gathered on fewer atoms than ESR finds. A real centre that hops or tunnels between like distortions shows their average, and one on another of the host's sites may differ.", "approximate_point_group": "C1", "shells": [{"nucleus": "¹¹B", "count": 1, "role": "the defect's own and the one with the most spin in HSE06", "place_Å": "0.00 0.00 0.00", "neighbours": "4 Si at 1.92 to 1.99 Å", "spin_on_each_atom": {"HSE06": 0.326, "DD-PBE0": 0.3, "r²SCAN": 0.294, "PBEsol": 0.237, "PBEsol on the mesh": 0.246}, "spin_in_its_sphere_in_HSE06": {"s": 0.009, "p": 0.188}, "isotropic_a_MHz": {"HSE06": 7.55, "DD-PBE0": 7.54, "r²SCAN": 28.8, "PBEsol": 7.91, "PBEsol on the mesh": 8.6}, "core's_part_of_a_in_HSE06_MHz": -30.2, "axial_b_MHz": {"HSE06": 23.2, "DD-PBE0": 21.5, "r²SCAN": 21.5, "PBEsol": 16.5, "PBEsol on the mesh": 16.5}, "principal_values_in_HSE06_MHz": [54.0, -16.1, -15.3], "axis_of_b_in_HSE06": "-0.42 0.91 0.02", "quadrupole_coupling_eQVzz/h_MHz": {"HSE06": 2.04, "DD-PBE0": 1.87, "r²SCAN": 1.77, "PBEsol": 1.44, "PBEsol on the mesh": 1.54}, "η_in_HSE06": 0.16}, {"nucleus": "²⁹Si", "count": 1, "place_Å": "0.07 1.86 0.71", "from_the_nearest_atom_with_the_most_spin_Å": 1.99, "neighbours": "3 C at 1.87 to 1.90 Å and 1 B at 1.99 Å", "spin_on_each_atom": {"HSE06": 0.093, "DD-PBE0": 0.085, "r²SCAN": 0.077, "PBEsol": 0.068, "PBEsol on the mesh": 0.072}, "spin_in_its_sphere_in_HSE06": {"s": 0.004, "p": 0.054, "d": 0.013}, "isotropic_a_MHz": {"HSE06": -25.3, "DD-PBE0": -22.9, "r²SCAN": -24.5, "PBEsol": -24.0, "PBEsol on the mesh": -28.3}, "axial_b_MHz": {"HSE06": -20.2, "DD-PBE0": -18.2, "r²SCAN": -16.9, "PBEsol": -13.8, "PBEsol on the mesh": -14.3}, "principal_values_in_HSE06_MHz": [-65.7, -6.1, -4.18], "axis_of_b_in_HSE06": "-0.06 0.95 0.30"}, {"nucleus": "²⁹Si", "count": 1, "place_Å": "1.64 -0.84 0.70", "from_the_nearest_atom_with_the_most_spin_Å": 1.97, "neighbours": "3 C at 1.87 to 1.91 Å and 1 B at 1.97 Å", "spin_on_each_atom": {"HSE06": 0.071, "DD-PBE0": 0.066, "r²SCAN": 0.059, "PBEsol": 0.053, "PBEsol on the mesh": 0.055}, "spin_in_its_sphere_in_HSE06": {"s": 0.002, "p": 0.041, "d": 0.012}, "isotropic_a_MHz": {"HSE06": -13.9, "DD-PBE0": -12.5, "r²SCAN": -13.0, "PBEsol": -14.7, "PBEsol on the mesh": -17.7}, "axial_b_MHz": {"HSE06": -15.8, "DD-PBE0": -14.3, "r²SCAN": -13.3, "PBEsol": -10.9, "PBEsol on the mesh": -10.7}, "principal_values_in_HSE06_MHz": [-45.4, 2.95, 0.85], "axis_of_b_in_HSE06": "0.79 -0.54 0.29"}, {"nucleus": "¹³C", "count": 2, "place_Å": "1.56 -2.63 0.03", "from_the_nearest_atom_with_the_most_spin_Å": 3.06, "neighbours": "4 Si at 1.89 to 1.91 Å", "spin_on_each_atom": {"HSE06": 0.1, "DD-PBE0": 0.097, "r²SCAN": 0.096, "PBEsol": 0.085, "PBEsol on the mesh": 0.073}, "spin_in_its_sphere_in_HSE06": {"s": 0.004, "p": 0.06}, "isotropic_a_MHz": {"HSE06": 17.1, "DD-PBE0": 14.4, "r²SCAN": 23.2, "PBEsol": 10.2, "PBEsol on the mesh": 12.8}, "core's_part_of_a_in_HSE06_MHz": -12.3, "axial_b_MHz": {"HSE06": 11.0, "DD-PBE0": 10.7, "r²SCAN": 10.7, "PBEsol": 9.17, "PBEsol on the mesh": 7.52}, "principal_values_in_HSE06_MHz": [39.0, 6.13, 6.0], "axis_of_b_in_HSE06": "-0.42 0.91 0.04"}, {"nucleus": "²⁹Si", "count": 2, "place_Å": "-1.57 -0.88 0.68", "from_the_nearest_atom_with_the_most_spin_Å": 1.92, "neighbours": "3 C at 1.89 to 1.90 Å and 1 B at 1.92 Å", "spin_on_each_atom": {"HSE06": 0.002, "DD-PBE0": 0.003, "r²SCAN": 0.0, "PBEsol": 0.005, "PBEsol on the mesh": 0.005}, "spin_in_its_sphere_in_HSE06": {"s": -0.002, "p": -0.005, "d": 0.006}, "isotropic_a_MHz": {"HSE06": 20.8, "DD-PBE0": 18.5, "r²SCAN": 21.0, "PBEsol": 13.3, "PBEsol on the mesh": 13.5}, "axial_b_MHz": {"HSE06": 0.36, "DD-PBE0": 0.32, "r²SCAN": 0.54, "PBEsol": 0.3, "PBEsol on the mesh": 0.05}, "principal_values_in_HSE06_MHz": [21.5, 20.7, 20.2], "axis_of_b_in_HSE06": "0.71 0.56 -0.42"}, {"nucleus": "²⁹Si", "count": 2, "caution": "Some of these results are doubtful; see the notes after them.", "place_Å": "-1.50 4.48 0.67", "from_the_nearest_atom_with_the_most_spin_Å": 4.77, "neighbours": "4 C at 1.88 to 1.90 Å", "spin_on_each_atom": {"HSE06": 0.012, "DD-PBE0": 0.013, "r²SCAN": 0.012, "PBEsol": 0.013, "PBEsol on the mesh": 0.014}, "spin_in_its_sphere_in_HSE06": {"s": -0.001, "p": 0.007, "d": 0.005}, "isotropic_a_MHz": {"HSE06": 7.93, "DD-PBE0": 6.96, "r²SCAN": 5.17, "PBEsol": 3.51, "PBEsol on the mesh": -5.8}, "axial_b_MHz": {"HSE06": -3.41, "DD-PBE0": -3.33, "r²SCAN": -3.13, "PBEsol": -2.89, "PBEsol on the mesh": -2.25}, "principal_values_in_HSE06_MHz": [11.6, 11.1, 1.11], "axis_of_b_in_HSE06": "-0.22 0.96 0.16", "notes_on_the_results": {"caution": ["Between the one k-point and the mesh, PBEsol differs by over a third in this shell's largest hyperfine coupling, so every method is rough there."]}}, {"nucleus": "¹³C", "count": 1, "place_Å": "-1.53 -2.66 0.03", "from_the_nearest_atom_with_the_most_spin_Å": 3.07, "neighbours": "4 Si at 1.87 to 1.89 Å", "spin_on_each_atom": {"HSE06": 0.024, "DD-PBE0": 0.025, "r²SCAN": 0.026, "PBEsol": 0.026, "PBEsol on the mesh": 0.029}, "spin_in_its_sphere_in_HSE06": {"s": 0.001, "p": 0.014}, "isotropic_a_MHz": {"HSE06": 3.14, "DD-PBE0": 2.61, "r²SCAN": 4.81, "PBEsol": 1.94, "PBEsol on the mesh": 3.05}, "core's_part_of_a_in_HSE06_MHz": -2.98, "axial_b_MHz": {"HSE06": 2.7, "DD-PBE0": 2.8, "r²SCAN": 2.95, "PBEsol": 2.85, "PBEsol on the mesh": 2.97}, "principal_values_in_HSE06_MHz": [8.54, 0.66, 0.21], "axis_of_b_in_HSE06": "-0.01 0.98 0.18"}, {"nucleus": "¹³C", "count": 1, "place_Å": "1.59 2.71 0.03", "from_the_nearest_atom_with_the_most_spin_Å": 3.15, "neighbours": "4 Si at 1.87 to 1.90 Å", "spin_on_each_atom": {"HSE06": 0.022, "DD-PBE0": 0.023, "r²SCAN": 0.024, "PBEsol": 0.024, "PBEsol on the mesh": 0.027}, "spin_in_its_sphere_in_HSE06": {"s": 0.001, "p": 0.014}, "isotropic_a_MHz": {"HSE06": 2.35, "DD-PBE0": 1.98, "r²SCAN": 4.29, "PBEsol": 1.61, "PBEsol on the mesh": 2.66}, "core's_part_of_a_in_HSE06_MHz": -2.87, "axial_b_MHz": {"HSE06": 2.77, "DD-PBE0": 2.82, "r²SCAN": 2.95, "PBEsol": 2.76, "PBEsol on the mesh": 2.95}, "principal_values_in_HSE06_MHz": [7.9, -0.62, -0.21], "axis_of_b_in_HSE06": "0.14 0.99 0.09"}], "agreement_between_methods": {"about": "Each is against HSE06. The overlap is 1 − Σ|s − s′|/Σ(|s| + |s′|) over all atoms, and is 1 where their spins are the same. The counts and the mean are over the shells above that have a principal value of 5 MHz or more in HSE06, and the mean is of the changes' sizes, in the principal value whose axis lies nearest to that of HSE06's largest.", "DD-PBE0": {"overlap_of_the_atoms'_spins": 0.96, "shells_with_the_same_sign_of_a": "8 of 8", "same_strongest_shell": true, "mean_change_in_the_largest_principal_value_percent": 8}, "r²SCAN": {"overlap_of_the_atoms'_spins": 0.93, "shells_with_the_same_sign_of_a": "8 of 8", "same_strongest_shell": false, "mean_change_in_the_largest_principal_value_percent": 19}, "PBEsol": {"overlap_of_the_atoms'_spins": 0.84, "shells_with_the_same_sign_of_a": "8 of 8", "same_strongest_shell": true, "mean_change_in_the_largest_principal_value_percent": 24}}, "host_crystal": {"space_group": "P6_3mc", "primitive_cell_Å": ["3.0779 0.0000 0.0000", "-1.5390 2.6655 0.0000", "0.0000 0.0000 10.0772"], "supercell_matrix": [[0, 4, 0], [2, -1, -1], [-5, -2, 0]], "nearest_image_Å": 12.3}, "run_times": ["a rough start in PBEsol or PBEsol+U, an HSE06 relaxation, and the couplings in HSE06 and then in the three other methods, and in PBEsol on a mesh, in VASP (160 atoms): 3,357 s on 16 vCPUs (AMD EPYC)."]}